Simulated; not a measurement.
{"formula": "La8AgZn2", "space_group": "C2/m", "property": "plasma frequency and Fermi velocity", "method": {"name": "r²SCAN", "program": "The DFT code and BoltzTraP2 26.3.1", "known_error": "In our tests on 28 metals, its plasma frequencies missed the measured ones by 13% in the median and were mostly too high, most of all in the magnets Fe and FeSn, at 1.7 and 2.6 times the measured."}, "notes": ["BoltzTraP2 interpolated the bands from 3630 irreducible k-points. The sums over the Fermi surface are at 300 K, without spin–orbit coupling. The plasma frequency is Drude's, unscreened. All electrons are taken to have one mean free path λ, which isn't calculated. Correlations that make electrons heavier are left out."], "structure": {"cell": {"a": 18.869, "b": 5.348, "c": 7.016, "beta": 102}, "sites": [["La", "4i", 0.0897, 0, 0.4521], ["La", "4i", 0.1645, 0, 0.9555], ["La", "4i", 0.3016, 0, 0.6891], ["La", "4i", 0.4708, 0, 0.2313], ["Ag", "2a", 0, 0, 0], ["Zn", "4i", 0.3071, 0, 0.2616]], "relaxed_in": "r²SCAN", "starting_structure": "a calculated one from the Alexandria database"}, "values": {"plasma_frequency_eV": 2.37, "rms_fermi_velocity_1e5_m_per_s": 2.85, "resistivity_times_mean_free_path_1e-16_ohm_m2": 26.5, "lowest_plasma_frequency_eV": 2.12, "highest_plasma_frequency_eV": 2.58, "resistivity_times_mean_free_path_along_best_axis_1e-16_ohm_m2": 22.6, "resistivity_times_mean_free_path_along_worst_axis_1e-16_ohm_m2": 31.8}, "ground_state": {"method": "r²SCAN", "program": "dft", "energy_above_hull_meV_per_atom": 19, "magnetic_order": "none"}, "notes_on_the_results": {"notes": ["The plasma frequency is 2.58 eV along b, 2.40 at 12° from c and 2.12 at 12° from the normal to the bc plane, with a root mean square of 2.37. On their own k-mesh, these sums have 0.83 states per eV and atom at the Fermi level.", "The resistivity times λ is 22.6 × 10⁻¹⁶ Ω m² along b, 26.8 at 6° from c and 31.8 at 6° from the normal to the bc plane, with a harmonic mean of 26.5."]}, "run_times": {"this_property": ["r²SCAN single point with band energies, 11 runs (11 atoms, 144 k-points): from 12 s (bands at 69 k-points) to 78 s (bands at 1,210 k-points) on 16 vCPUs (AMD EPYC), summing to 8.3 min.", "BoltzTraP2, band interpolation and Boltzmann transport, 4 runs (11 atoms): from 3 s (9 bands, 69 irreducible k-points) to 8 s (10 bands, 1,332 irreducible k-points) on 4 vCPUs (AMD EPYC), summing to 17 s.", "BoltzTraP2, band interpolation and Boltzmann transport (11 atoms, 10 bands, 3,630 irreducible k-points): 47 s on 32 vCPUs (AMD EPYC).", "Together these used 2.7 vCPU-hours."]}}